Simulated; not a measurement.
{"formula": "Ca3Al2N4", "space_group": "C2/c", "property": "pair of antisites", "of": {"defect": "Al and Ca on each other's sites", "charge": 0}, "method": {"name": "r²SCAN supercell, relaxed in a fixed cell", "program": "dft", "known_error": "It wasn't checked against measurement; in our tests larger cells changed it by up to 0.52 eV, and may change it by more where the two atoms aren't neighbours or leave their sites."}, "notes": ["Two nearby atoms of unlike elements, from among Al and Ca, were exchanged in a supercell of 108 atoms that repeats every 10.6 Å, and all atoms were relaxed in the fixed cell.", "Only the neutral defect was calculated, though in a crystal with a gap a charged one may cost less.", "An element's sites are numbered in the order in which the structure lists them.", "The remaining notes are on the crystal's structure and ground state.", "The gap in r²SCAN is typically 20 to 30% too narrow, by our tests."], "values": {"energy_to_exchange_two_nearby_atoms_eV": 3.83}, "structure": {"cell": {"a": 10.553, "b": 8.23, "c": 5.495, "beta": 92.14}, "sites": [["Ca", "4e", 0, 0.1014, 0.25], ["Ca", "8f", 0.1157, 0.362, 0.546], ["Al", "8f", 0.2047, 0.1187, 0.912], ["N", "8f", 0.1221, 0.319, 0.0194], ["N", "8f", 0.1632, 0.0734, 0.5817]], "relaxed_in": "r²SCAN", "starting_structure": "a measured one from the Crystallography Open Database"}, "ground_state": {"method": "r²SCAN", "program": "dft", "energy_above_hull_meV_per_atom": 0, "magnetic_order": "none"}, "notes_on_the_results": {"notes": ["The cheapest pair is Al–Ca1 (2.91 Å), whose exchange takes 3.83 eV.", "The mean distance to the atoms that were nearest to each site goes from 1.92 to 2.24 Å with Ca on Al's site (4 N) and from 2.50 to 2.42 Å with Al on Ca1's site (6 N, which end at 1.89 to 3.25 Å). Those atoms are each site's nearest before the swap, and needn't be so afterwards. The distances that shorten by 0.4 Å or more, to under 3.6 Å, are 2 Al–N from 2.45 to 1.90 Å, 1 Ca–N from 2.92 to 2.44 Å, 1 Ca–Ca from 3.99 to 3.48 Å, 1 Al–N from 2.47 to 2.05 Å, 1 Al–N from 3.90 to 3.39 Å, 1 Al–N from 3.96 to 3.55 Å and 3 more, which may include new bonds.", "The crystal's gap in r²SCAN is 2.96 eV, and the swap leaves no level deep in it, and no free electrons or holes.", "A learned potential (PET-OMat) gave DFT its first guesses, and found no other low minimum by pushing the atoms around this pair, leaving aside any in which it goes back. Also relaxed: Al–Ca1 (2.93 Å) from a pushed guess, 0.07 eV higher; Al–Ca1 (2.93 Å) from its first guess, 0.20 eV higher; Al–Ca2 (3.21 Å), 0.80 eV higher; Al–Ca2 (2.84 Å), 0.91 eV higher. A further pair was relaxed only with that potential, which puts Al–Ca2 (2.97 Å) higher, though it can misrank them."]}, "run_times": {"this_property": ["The learned potential PET-OMat, relaxations of a supercell with an antisite pair (108 atoms, 5 defect positions): 63 s on 16 vCPUs (AMD EPYC).", "r²SCAN relaxation in a fixed cell, 6 runs (108 atoms, 6 k-points, 5 steps): 41 to 62 s each on 16 vCPUs (AMD EPYC), summing to 4.8 min.", "r²SCAN single point, 12 runs (108 atoms): from 52 s to 78 s (both of those: 6 k-points, spin-polarised) on 16 vCPUs (AMD EPYC), summing to 13 min.", "r²SCAN single point, 2 runs (18 atoms): 8 s (36 k-points) and 16 s (96 k-points) on 4 vCPUs (AMD EPYC).", "Together these used 5.0 vCPU-hours.", "Its runs, timed or not, include those on the perfect crystal."]}}